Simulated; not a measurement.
{"material": "amorphous Zr₈₀Te₂₀ oxide", "family": "optical oxide films and glasses", "design": {"base": "Zr", "second": "Te", "second_percent": 20, "third": null, "third_percent": 0, "fourth": null, "fourth_percent": 0}, "nominal_atomic_percent": {"O": 66.67, "Te": 6.67, "Zr": 26.67}, "method": "One cell of this glass, which learned potentials quenched from the melt and DFT then relaxed. One cell's values scatter about the glass's. Springs kept the hot anions from pairing. So fast a quench leaves more disorder than a real glass has, and the composition may really crystallise or unmix. VASP then calculated the cells in r²SCAN+rVV10 at one k-point, without spin. A cell counts as relaxed if no force is over 0.15 eV/Å. A learned potential proposes how the ions follow a strain or a field, and directions in which it slides are pinned. That can leave one cell's modulus a fifth too high. The moduli are Voigt's averages, an upper bound. Neighbours are counted within 1.32 times the cation's usual distance to its three nearest anions, and their means are over the cations. The mean bond length averages each kind of bond's median. The formation energy is from the elements' crystals and molecules, whose runs had their own cutoff and k-meshes, with no correction. The electrons' responses are plain r²SCAN's. The spectrum is of independent electrons on a finer mesh, with the empty bands raised by HSE06's shift. Tauc's line is fitted where α is 30,000 to 200,000 per cm, and no gap is given where it ends well below the cells' lowest transitions. The index is at 633 nm, from ε∞ in a finite field, with that spectrum's dispersion.", "check_against_measurements": {"summary": "Against measurements on dense films and bulk glasses of oxides and oxynitrides, this method's mean error, and its root-mean-square error in a change, were: density 1% low and 5% (45 cases); Young's modulus 18% low and 21% (29 cases); index 1% high and 3% (34 cases); dielectric constant κ 3% low and 37% (76 cases); Tauc gap 13% low and 23% (31 cases, and 1 with no value). Over amorphous materials of all sorts, they were 1% high and 2% for 50 bond lengths, and 1% high and 13% for 53 coordination numbers. No formation energy or thermal conductivity was compared.", "properties": {"density": {"bar": "met", "least_change_taken_as_resolved": "12%"}, "Young's modulus": {"bar": "missed, with an error in a change of 21% (23% among films), against a bar of 11% and 64% for predicting no change", "least_change_taken_as_resolved": "26%"}, "refractive index": {"bar": "missed, with an error in a change of 4.1% among films, against a bar of 3.5% and 19% for predicting no change", "least_change_taken_as_resolved": "7%"}, "dielectric constant κ": {"bar": "missed, with an error in a change of 37% (45% among films), against a bar of 15% and 90% for predicting no change", "least_change_taken_as_resolved": "57%"}, "Tauc gap": {"bar": "missed, with an error in a change of 23%, against a bar of 9% and 39% for predicting no change", "least_change_taken_as_resolved": "26%"}, "mean bond length": {"bar": "missed, with an error in a change of 2.7% among films, against a bar of 2% and 22% for predicting no change", "least_change_taken_as_resolved": "4%"}, "mean coordination number": {"bar": "missed, with an error in a change of 13% (15% among films), against a bar of 10% and 69% for predicting no change", "least_change_taken_as_resolved": "17%"}}}, "caution": "Some of these results are doubtful; see the notes after them.", "atoms_in_the_cell": {"O": 68, "Te": 7, "Zr": 27}, "density_g_per_cm3": 5.487, "youngs_modulus_gpa": 110.244, "mean_coordination": 6.059, "mean_bond_length_angstrom": 2.111, "formation_energy_ev_per_atom": -3.129, "static_dielectric_constant": 24.082, "refractive_index": 2.177, "bulk_modulus_gpa": 95.328, "shear_modulus_gpa": 42.166, "electronic_dielectric_constant": 4.549, "hse06_gap_between_levels_at_gamma_ev": 4.546, "failures": [], "structure_from_the_learned_potential": {"cubic_cell_side_angstrom": 11.082, "positions_angstrom": {"O": [[1.296, 6.806, 1.755], [3.616, 9.782, 9.191], [4.762, 4.824, 4.352], [2.602, 7.969, 4.216], [1.495, 2.763, 5.834], [6.019, 9.754, 3.879], [0.868, 1.111, 10.847], [2.496, 3.647, 3.573], [7.05, 0.012, 1.336], [3.57, 1.629, 2.121], [8.556, 1.89, 8.563], [5.512, 8.174, 9.111], [0.591, 9.557, 2.411], [6.169, 1.581, 3.21], [8.386, 0.405, 3.89], [0.831, 2.524, 2.08], [1.345, 5.505, 4.636], [10.172, 8.692, 0.333], [6.159, 2.907, 9.553], [8.365, 8.321, 9.437], [0.131, 8.948, 4.842], [3.316, 7.684, 0.5], [3.295, 10.393, 3.454], [1.665, 1.076, 8.305], [10.392, 0.986, 7.02], [10.352, 3.816, 4.023], [7.01, 1.504, 5.954], [9.776, 6.811, 5.591], [9.341, 5.801, 9.748], [7.054, 4.193, 3.309], [2.297, 10.081, 0.654], [2.393, 4.505, 1.169], [10.953, 4.659, 0.778], [8.167, 4.067, 5.627], [8.28, 6.656, 0.816], [4.614, 11.019, 0.241], [5.499, 6.413, 2.055], [10.737, 3.045, 9.698], [4.313, 5.209, 10.13], [0.477, 6.564, 7.548], [4.821, 10.884, 6.218], [1.739, 4.514, 9.592], [7.083, 9.528, 7.078], [10.362, 4.004, 7.172], [10.859, 0.512, 4.578], [7.406, 6.944, 4.006], [6.738, 10.936, 9.488], [9.711, 0.132, 1.723], [3.099, 2.375, 10.528], [3.338, 3.528, 7.468], [8.769, 9.499, 5.285], [4.199, 2.45, 5.298], [6.629, 8.485, 0.367], [1.835, 8.803, 6.757], [2.912, 7.221, 8.915], [10.135, 6.139, 2.779], [0.865, 10.035, 9.577], [4.715, 9.016, 1.943], [4.541, 8.449, 6.748], [5.95, 4.102, 6.921], [8.444, 9.016, 2.326], [7.668, 6.391, 7.357], [10.412, 9.052, 7.56], [4.314, 1.068, 8.509], [0.677, 6.855, 10.176], [9.486, 11.043, 10.252], [2.219, 0.017, 5.806], [3.065, 6.19, 6.433]], "Te": [[2.135, 1.785, 3.302], [7.736, 4.464, 7.453], [7.425, 1.564, 9.989], [4.403, 6.848, 7.794], [7.576, 6.74, 10.114], [5.337, 4.642, 2.53], [8.016, 1.336, 2.311]], "Zr": [[10.628, 2.67, 5.674], [0.249, 10.377, 0.542], [8.858, 5.631, 4.22], [9.941, 9.983, 3.525], [5.341, 10.145, 8.076], [7.021, 10.675, 5.356], [8.724, 8.217, 6.905], [4.208, 3.447, 9.278], [10.643, 1.163, 9.028], [1.115, 8.263, 8.669], [0.922, 7.195, 5.609], [3.186, 1.482, 6.88], [10.366, 6.617, 0.742], [2.521, 5.989, 10.909], [3.389, 9.506, 5.308], [4.874, 0.016, 2.279], [0.324, 10.462, 6.214], [2.767, 0.357, 10.033], [6.153, 2.979, 5.05], [1.197, 3.124, 0.055], [2.452, 8.601, 2.246], [2.98, 4.358, 5.51], [6.633, 8.145, 2.619], [8.365, 9.634, 0.222], [0.809, 4.768, 2.722], [11.004, 5.006, 8.803], [4.652, 8.979, 10.903]]}}, "structure_relaxed_by_dft": {"cubic_cell_side_angstrom": 11.039, "positions_angstrom": {"O": [[1.23, 6.798, 1.791], [3.607, 9.813, 9.088], [4.758, 4.837, 4.349], [2.624, 7.914, 4.204], [1.495, 2.722, 5.764], [5.973, 9.703, 3.885], [0.954, 1.094, 10.861], [2.509, 3.62, 3.541], [7.005, 0.048, 1.333], [3.51, 1.603, 2.056], [8.567, 1.861, 8.493], [5.468, 8.161, 9.081], [0.625, 9.574, 2.367], [6.155, 1.596, 3.226], [8.35, 0.403, 3.861], [0.798, 2.541, 2.079], [1.32, 5.456, 4.631], [10.105, 8.665, 0.304], [6.266, 2.942, 9.649], [8.296, 8.284, 9.392], [0.133, 8.863, 4.757], [3.405, 7.511, 0.609], [3.279, 10.363, 3.431], [1.722, 1.164, 8.298], [10.399, 0.943, 6.979], [10.26, 3.79, 4.023], [7.007, 1.489, 5.957], [9.717, 6.749, 5.597], [9.259, 5.805, 9.781], [7.033, 4.176, 3.306], [2.317, 9.854, 0.492], [2.395, 4.512, 1.157], [10.907, 4.644, 0.76], [8.051, 4.067, 5.667], [8.194, 6.668, 0.88], [4.58, 10.987, 0.226], [5.506, 6.356, 2.038], [10.701, 2.997, 9.693], [4.304, 5.186, 9.988], [0.443, 6.531, 7.553], [4.807, 10.871, 6.205], [1.672, 4.521, 9.526], [7.059, 9.483, 7.049], [10.298, 3.956, 7.146], [10.809, 0.503, 4.53], [7.356, 6.939, 4.033], [6.777, 10.921, 9.501], [9.651, 0.137, 1.685], [3.149, 2.45, 10.435], [3.295, 3.525, 7.408], [8.769, 9.469, 5.277], [4.198, 2.446, 5.26], [6.56, 8.438, 0.329], [1.808, 8.759, 6.724], [2.913, 7.261, 8.91], [10.051, 6.092, 2.774], [0.783, 10.094, 9.421], [4.699, 9.009, 1.922], [4.54, 8.431, 6.72], [5.891, 3.988, 7.053], [8.388, 8.996, 2.296], [7.58, 6.329, 7.347], [10.355, 8.974, 7.51], [4.392, 1.153, 8.464], [0.678, 6.869, 10.168], [9.464, 11.015, 10.207], [2.193, 0.005, 5.791], [3.021, 6.193, 6.421]], "Te": [[2.106, 1.775, 3.272], [7.689, 4.424, 7.506], [7.532, 1.58, 9.988], [4.371, 6.844, 7.755], [7.465, 6.76, 10.144], [5.312, 4.607, 2.536], [8.003, 1.352, 2.301]], "Zr": [[10.584, 2.62, 5.647], [0.264, 10.317, 0.493], [8.785, 5.58, 4.223], [9.902, 9.94, 3.478], [5.372, 10.153, 8.069], [7.007, 10.629, 5.33], [8.659, 8.143, 6.891], [4.345, 3.411, 9.134], [10.672, 1.122, 8.97], [1.066, 8.242, 8.65], [0.903, 7.135, 5.608], [3.184, 1.468, 6.831], [10.291, 6.597, 0.751], [2.535, 5.947, 10.811], [3.397, 9.466, 5.284], [4.861, 0.035, 2.266], [0.3, 10.354, 6.152], [2.826, 0.427, 10.002], [6.147, 2.961, 5.055], [1.23, 3.12, 0.046], [2.436, 8.519, 2.247], [2.967, 4.344, 5.484], [6.596, 8.093, 2.603], [8.305, 9.629, 0.189], [0.779, 4.75, 2.707], [10.892, 4.972, 8.795], [4.528, 8.93, 10.837]]}}, "notes_on_the_results": {"known_limit": "In the comparison with measurements, five of nine films with much La or Zr had a calculated κ of 1.6 to 1.8 times the measured one, though two of LaLuO₃ had a third too little. So a rise in κ that comes from adding either may not be real. "}, "run_times": ["melt and quench on the learned potential PET-MAD-S 1.6 (with VASP's single points, to correct its pressure), 6 runs (99 to 102 atoms): 7,206 to 8,505 s each on 4 vCPUs (AMD EPYC).", "r²SCAN+rVV10 relaxation in VASP, 6 runs (99 to 102 atoms): 477 to 979 s each on 16 vCPUs (AMD EPYC, Intel Xeon).", "r²SCAN response to a field in VASP, 4 runs (99 to 102 atoms): 1,332 to 3,825 s each on 16 vCPUs (AMD EPYC, Intel Xeon).", "r²SCAN+rVV10 force constants in VASP, 4 runs (99 to 102 atoms): 451 to 708 s each on 16 vCPUs (AMD EPYC, Intel Xeon).", "r²SCAN+rVV10 elastic constants in VASP, 5 runs (99 to 102 atoms): 743 to 1,941 s each on 16 vCPUs (AMD EPYC, Intel Xeon).", "HSE06 levels in VASP, 4 runs (99 to 102 atoms): 204 to 379 s each on 16 vCPUs (AMD EPYC, Intel Xeon).", "r²SCAN optical spectrum in VASP, 4 runs (99 to 102 atoms): 691 to 1,990 s each on 16 vCPUs (AMD EPYC, Intel Xeon).", "r²SCAN+rVV10 elastic constants in VASP, with no result: 1,128 s on 16 vCPUs (AMD EPYC)."]}